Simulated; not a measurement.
{"formula": "Nb11Mo", "space_group": "Cmmm", "property": "relaxed structure and formation energy", "method": {"name": "r²SCAN", "program": "dft", "known_error": "On alloys and other crystals with few anions or none in our tests, it missed measured formation enthalpies by 0.05 eV per atom and volumes by 1.5% on average. Its competing phases and elements may have used any of our builds. Put on one zero, their energies agreed within 0.13 meV per atom in nine of ten, but about one magnetic run in fifty ended in another state."}, "notes": ["A learned potential took the relaxation's first steps, and DFT finished it. No distortion of lower symmetry was looked for, except any that an order of spins or orbitals brings, so the crystal may be unstable against one.", "The hull is built from a list of measured and predicted phases of these elements, in the same method. Most of those were relaxed by a learned potential and then loosely by DFT, which in a few left the potential's cell as it was.", "In our tests the cohesive energies of 22 transition metals missed by 0.4 eV per atom on average, and a compound carries its elements' errors in proportion.", "The states at the Fermi level are averaged over about 0.1 eV.", "A label such as Nb1 counts that element's sites, in the structure's order.", "The formation energy is relative to bcc Nb and bcc Mo.", "Our list of phases has no other structure of this formula, so none was compared."], "values": {"formation_energy_eV_per_atom": -0.018, "energy_above_hull_meV_per_atom": 7, "cohesive_energy_eV_per_atom": 6.38, "band_gap_eV": 0.0, "states_at_fermi_level_per_eV_per_atom": 1.31, "unenhanced_sommerfeld_coefficient_mJ_per_K2_per_mol_of_atoms": 3.09, "density_g_per_cm3": 8.7, "volume_Å3_per_atom": 17.77, "magnetic_order": "none", "dimensions_of_bonding": 3, "is_polar": false, "nearest_neighbours_Å": {"Nb–Mo": 2.8, "Nb–Nb": 2.82}, "neighbours": {"Nb1": "12 Nb (4 at 2.82, 4 at 2.87 and 4 at 3.29 Å) and 2 Mo at 3.29 Å", "Nb2": "14 Nb (8 at 2.86 to 2.89 and 6 at 3.28 to 3.29 Å)", "Nb3": "12 Nb (8 at 2.84 to 2.87 and 4 at 3.28 to 3.29 Å) and 2 Mo at 3.29 Å", "Nb4": "2 Mo at 2.83 Å and 12 Nb (6 at 2.84 to 2.87 and 6 at 3.22 to 3.35 Å)", "Nb5": "1 Mo at 2.80 Å and 13 Nb (7 at 2.82 to 2.89 and 6 at 3.25 to 3.35 Å)", "Mo": "14 Nb (4 at 2.80, 4 at 2.83 and 6 at 3.29 Å)"}, "lowest_mixture_of_other_formulas": [{"formula": "Nb", "share_of_atoms": 0.75}, {"formula": "Nb2Mo", "space_group": "I4/mmm", "share_of_atoms": 0.25, "formation_energy_eV_per_atom": -0.1, "structure_is_from": "Alexandria"}], "energy_above_that_mixture_meV_per_atom": 7}, "structure": {"cell": {"a": 4.649, "b": 13.964, "c": 6.571}, "sites": [["Nb", "2a", 0, 0, 0], ["Nb", "4i", 0, 0.333, 0], ["Nb", "4j", 0, 0.3328, 0.5], ["Nb", "4l", 0, 0.5, 0.2549], ["Nb", "8n", 0, 0.1635, 0.2528], ["Mo", "2d", 0, 0, 0.5]], "relaxed_in": "r²SCAN", "before_relaxation": {"source": "a guess, made by putting other elements into another crystal's structure, and relaxing or resizing it with learned potentials", "space_group": "Cmmm", "cell": {"a": 4.68, "b": 14.005, "c": 6.604}, "sites": [["Nb", "2a", 0, 0, 0], ["Nb", "4i", 0, 0.3349, 0], ["Nb", "4j", 0, 0.3329, 0.5], ["Nb", "4l", 0, 0.5, 0.2571], ["Nb", "8n", 0, 0.1633, 0.253], ["Mo", "2d", 0, 0, 0.5]]}}, "notes_on_the_results": {"notes": ["The relaxed crystal is itself among the listed phases, one built by analogy with a form of Ta₅Nb₆Mo.", "No lower state came from starting with parallel or opposed spins."]}, "run_times": {"relaxation_and_ground_state": ["The learned potential PET-MAD, first guess at the structure, which DFT may not use (12 atoms): 11 s on 4 vCPUs (AMD EPYC).", "r²SCAN single point, 12 runs (12 atoms): from 15 s (144 k-points, light settings) to 33 s (144 k-points, spin-polarised, light settings) on 4 vCPUs (Intel Xeon), summing to 5.6 min.", "r²SCAN single point, 2 runs (12 atoms): 14 s (432 k-points) and 18 s (144 k-points, spin-polarised, light settings) on 16 vCPUs (Intel Xeon).", "r²SCAN relaxation, 2 runs (12 atoms): 21 s (200 k-points, 6 steps) and 33 s (432 k-points, 5 steps) on 16 vCPUs (Intel Xeon).", "r²SCAN single point with band energies (12 atoms, 192 k-points, bands at 188 k-points): 22 s on 16 vCPUs (Intel Xeon).", "Together these used 52 vCPU-minutes."]}}